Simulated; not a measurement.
{"formula": "CoPt3Bi8", "space_group": "P2/m", "property": "relaxed structure and formation energy", "method": {"name": "r²SCAN+rVV10", "program": "dft", "known_error": "On compounds with a large volume per atom in our tests, it missed measured formation enthalpies by 0.06 eV per atom and volumes by 1.7% on average. Its competing phases and elements may have used any of our builds. Put on one zero, their energies agreed within 0.13 meV per atom in nine of ten, but about one magnetic run in fifty ended in another state."}, "notes": ["A learned potential took the relaxation's first steps, and DFT finished it. No distortion of lower symmetry was looked for, except any that an order of spins or orbitals brings, so the crystal may be unstable against one.", "The values with spin–orbit coupling rest on a further run, with no atom moved. All the others leave it out. In our tests on four compounds of Pb, formation energies lay 0.12 eV per atom below measured enthalpies on average without the coupling, and 0.03 below with it.", "The hull is built from a list of measured and predicted phases of these elements, in the same method. Most of those were relaxed by a learned potential and then loosely by DFT, which in a few left the potential's cell as it was.", "In our tests the cohesive energies of 22 transition metals missed by 0.4 eV per atom on average, and a compound carries its elements' errors in proportion.", "Without spin–orbit coupling, which lowers free atoms of Tl, Pb, Bi and Po, the cohesive energy is too high.", "The states at the Fermi level are averaged over about 0.1 eV.", "A label such as Pt1 counts that element's sites, in the structure's order.", "Our list of phases has no other structure of this formula, so none was compared.", "r²SCAN puts the magnetic metals Cr, Fe and Co too low in energy beside many of their compounds, so one that has been made can seem unstable, most of all where that element is among its competing phases. In our tests, the formation energies of CoSb, Co₂P, Zr₂Co, HfCo₂, FeGe, FeSi and Cr₃Si lay about 0.1 to 0.2 eV per atom above measured ones, but those of Pt's alloys with Cr or Fe (CrPt₃, FePt, FePt₃ and Fe₃Pt) lay about as far below."], "values": {"formation_energy_eV_per_atom": -0.156, "energy_above_hull_meV_per_atom": 50, "cohesive_energy_eV_per_atom": 3.8, "band_gap_eV": 0.0, "states_at_fermi_level_per_eV_per_atom": 0.32, "unenhanced_sommerfeld_coefficient_mJ_per_K2_per_mol_of_atoms": 0.74, "density_g_per_cm3": 12.6, "volume_Å3_per_atom": 25.44, "magnetic_order": "none", "formation_energy_with_spin_orbit_eV_per_atom": -0.089, "band_gap_with_spin_orbit_eV": 0.0, "states_at_fermi_level_with_spin_orbit_per_eV_per_atom": 0.33, "dimensions_of_bonding": 3, "is_polar": false, "nearest_neighbours_Å": {"Co–Bi": 2.57, "Pt–Bi": 2.75}, "neighbours": {"Co": "6 Bi (2 at 2.57 and 4 at 2.66 Å) [octahedron, angles 81 to 99°]", "Pt1 and Pt2": "6 Bi at 2.75 to 2.78 Å [octahedron, angles 86 to 94°]", "Bi1 and Bi4": "3 Pt at 2.75 to 2.76 Å and 1 Bi at 3.03 to 3.05 Å", "Bi2": "1 Co at 2.57 Å, 2 Pt at 2.78 Å and 1 Bi at 3.05 Å", "Bi3": "2 Co at 2.66 Å, 1 Pt at 2.78 Å and 1 Bi at 3.09 Å"}, "lowest_mixture_of_other_formulas": [{"formula": "PtBi2", "space_group": "Pbca", "share_of_atoms": 0.75, "formation_energy_eV_per_atom": -0.274, "structure_is_from": "the Materials Project"}, {"formula": "Bi", "share_of_atoms": 0.167}, {"formula": "Co", "share_of_atoms": 0.083}], "energy_above_that_mixture_meV_per_atom": 50}, "structure": {"cell": {"a": 5.605, "b": 4.049, "c": 13.453, "beta": 90.16}, "sites": [["Co", "1a", 0, 0, 0], ["Pt", "1c", 0, 0, 0.5], ["Pt", "2n", 0.4996, 0.5, 0.7547], ["Bi", "2m", 0.2071, 0, 0.686], ["Bi", "2m", 0.2126, 0, 0.1698], ["Bi", "2n", 0.2691, 0.5, 0.9371], ["Bi", "2n", 0.2884, 0.5, 0.4294]], "relaxed_in": "r²SCAN+rVV10", "before_relaxation": {"source": "a calculated one, made by putting other elements into a structure from the Materials Project or the Crystallography Open Database and relaxing it with the learned potential PET-OMat", "space_group": "P2/m", "cell": {"a": 5.809, "b": 4.015, "c": 13.621, "beta": 90.06}, "sites": [["Co", "1a", 0, 0, 0], ["Pt", "1c", 0, 0, 0.5], ["Pt", "2n", 0.4992, 0.5, 0.7557], ["Bi", "2m", 0.2075, 0, 0.6854], ["Bi", "2m", 0.2098, 0, 0.1701], ["Bi", "2n", 0.2699, 0.5, 0.9376], ["Bi", "2n", 0.29, 0.5, 0.4288]]}}, "notes_on_the_results": {"notes": ["The formation energy is relative to ferromagnetic fcc Co (lower in r²SCAN+rVV10 than its usual form), fcc Pt and rhombohedral Bi.", "No lower state came from starting with parallel or opposed spins. The first, coarse run had moments, which died in the relaxation."]}, "run_times": {"relaxation_and_ground_state": ["The learned potential PET-OMat, first guess at the structure, which DFT may not use (12 atoms): 13 s on 4 vCPUs (Intel Xeon).", "r²SCAN+rVV10 single point, 9 runs: from 14 s (12 atoms, 120 k-points, light settings) to 91 s (12 atoms, 120 k-points, spin-polarised, light settings) on 4 vCPUs, summing to 6.9 min.", "r²SCAN+rVV10 single point, 3 runs (24 atoms, spin-polarised, light settings): from 4 s (60 k-points) to 5 s (64 k-points) on one H100 GPU, summing to 13 s.", "r²SCAN+rVV10 single point (24 atoms, 60 k-points, spin-polarised, light settings): 45 s on 16 vCPUs (AMD EPYC).", "r²SCAN+rVV10 relaxation (12 atoms, 120 k-points, spin-polarised, 9 steps): 3.3 min on 4 vCPUs (Intel Xeon Platinum 8488C).", "r²SCAN+rVV10 relaxation (12 atoms, 120 k-points, spin-polarised, 9 steps): 64 s on 16 vCPUs (AMD EPYC).", "r²SCAN+rVV10 relaxation (12 atoms, 280 k-points, 6 steps): 5 s on one H100 GPU.", "r²SCAN+rVV10 single point with band energies (12 atoms, 140 k-points, bands at 232 k-points): 3 s on one H100 GPU.", "r²SCAN+rVV10 single point with density of states (12 atoms, 70 k-points, 560-point k-mesh for the density of states): 22 s on 4 vCPUs (Intel Xeon 6975P-C).", "r²SCAN+rVV10+SOC single point with density of states (12 atoms, 70 k-points, 560-point k-mesh for the density of states): 81 s on 16 vCPUs (Intel Xeon).", "Together these used 94 vCPU-minutes and 21 s of an H100."]}}